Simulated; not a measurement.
{"formula": "Tl3WO7", "space_group": "Cmcm", "property": "orbital make-up of the electronic states", "method": {"name": "r²SCAN, with Löwdin's projections of the states", "program": "our DFT code", "known_error": "In our tests on 61 crystals, our DFT code and VASP agreed within 0.05 eV on a centre and 1 point on a share nine times in ten, but another choice of orbitals often changes a share by 10 to 60% of itself, and typically moves a centre by 0.1 eV, or by 0.3 for an early metal's d and 0.7 for a metal's p."}, "notes": ["Our DFT code projects the states on free atoms' orbitals, made orthogonal by Löwdin's method, and our own script averages over energy, so counts and shares are approximate.", "A shell's centre is the mean energy of the middle 80% of its filled states, over all its element's atoms, and its marks are the means around their 10% and 90% points. Its count includes its share of the bonds, so a formally empty shell has one too.", "What a shell has below the lowest energy that is counted, as in the 2s bands of N, O and F, is left out, so its count can be short.", "Energies are from the Fermi level, and states are counted down to −12 eV, or −17 for Tl 6s. A shell may have gaps between its marks, so its centre is a mean and needn't be a level. Weight in a distant band can pull a mark far out, and the centre too.", "Densities of states are of both spins, and are converged to about 5%, except beside narrow peaks and in dips. Those at the Fermi level are averaged over about 0.1 eV, so beside a steep edge they take in its tail.", "The rest of the states lies in shells that aren't named, such as most elements' outer s, or in no orbital, as between the atoms. Most metals' empty p shells aren't projected on, so their neighbours' counts and shares take in part of that weight.", "These states are calculated without spin–orbit coupling, which would split Tl 6p and W 5d."], "values": {"filled_shells": {"Tl 6s": {"electrons_per_atom": 1.0, "centre_eV": -6.12, "lower_mark_eV": -7.7, "upper_mark_eV": -1.5}, "Tl 6p": {"electrons_per_atom": 0.7, "centre_eV": -4.55, "lower_mark_eV": -7.1, "upper_mark_eV": -2.7}, "W 5d": {"electrons_per_atom": 3.0, "centre_eV": -6.14, "lower_mark_eV": -8.3, "upper_mark_eV": -3.8}, "O 2p": {"electrons_per_atom": 4.8, "centre_eV": -4.16, "lower_mark_eV": -7.3, "upper_mark_eV": -2.3}}, "states_at_the_fermi_level_per_eV_per_atom": 0.086, "mean_states_per_eV_per_atom_in_ranges_from_the_fermi_level": {"−1.5 to 0 eV": 0.06, "−0.3 to 0 eV": 0.13, "0 to 0.3 eV": 0.08, "0 to 1.5 eV": 0.28}, "shares_at_the_fermi_level_percent": {"O 2p": 39, "Tl 6s": 37, "W 5d": 9, "Tl 6p": 7, "the rest": 8}, "states_at_the_fermi_level_per_eV_per_atom_of_its_element": {"Tl 6s": 0.12, "Tl 6p": 0.022, "W 5d": 0.088, "O 2p": 0.053}}, "structure": {"cell": {"a": 10.708, "b": 7.563, "c": 7.536}, "sites": [["Tl", "4c", 0, 0.4746, 0.25], ["Tl", "8d", 0.25, 0.25, 0], ["W", "4c", 0, 0.9959, 0.25], ["O", "4a", 0, 0, 0], ["O", "8e", 0.3584, 0, 0], ["O", "8g", 0.1237, 0.1892, 0.25], ["O", "8g", 0.1289, 0.8288, 0.25]], "relaxed_in": "r²SCAN", "starting_structure": "a calculated one from the Alexandria database"}, "ground_state": {"method": "r²SCAN", "program": "our DFT code", "energy_above_hull_meV_per_atom": 39, "magnetic_order": "none"}, "notes_on_the_results": {"notes": ["Within 1.5 eV of the Fermi level the density of states, per eV and atom and averaged over about 0.1 eV, is highest (0.47) at +1.00 eV. Within 1.5 eV of the Fermi level it is lowest (0.006) at the lower end of that range."]}, "run_times": {"this_property": ["Our DFT code, r²SCAN single point with density of states (22 atoms, 180 k-points, 1,089-point k-mesh for the density of states): 48 s on 16 vCPUs (Intel Xeon)."]}}